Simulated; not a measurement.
{"formula": "ZrCo", "space_group": "Pm-3m", "property": "surface energy and work function", "of": {"face": "(1 0 0)", "terminations": ["Zr, with Co at 1.61 Å beneath it as cut", "Co, with Zr at 1.61 Å beneath it as cut"]}, "method": {"name": "r²SCAN on a slab", "program": "dft", "known_error": "In our r²SCAN tests on four faces of Fe and Ni, work functions were 0.25 to 1.0 eV too low, and Fe's mean surface energy matched measurement; other magnets' are untested."}, "notes": ["Those differ slightly, which adds to the error of any difference between the runs, and can by itself fail a check.", "The slab was started in the crystal's magnetic order, and no other was tried at the face.", "The surface stress is rough: in our test on one face of a metal, it went from 0.8 to 1.9 N/m with the mesh and the thickness.", "The moments are sizes, for each element's outermost atoms, however deep those lie. Each is within a sphere whose radius is about 0.4 of its atom's shortest bond, so a change in that bond at the face changes the value by that alone.", "The cut breaks 38.8 Zr–Co (2.78 Å), 9.7 Co–Co (3.21 Å) and 9.7 Zr–Zr (3.21 Å) bonds per nm², for the two new faces together.", "The slab's two sides differ, so its energy and stress are their means, and any pair of numbers is in the order of the terminations.", "The slab is bare and stoichiometric. A learned potential (PET-OMat) chose its cut and starting positions, from which r²SCAN relaxed it, with its middle held. A reconstruction may have been missed, and no other thickness was tried.", "The remaining notes are on the crystal's structure and ground state.", "r²SCAN can give a metal moments that are too large, or that the real one lacks, and can choose the wrong order."], "structure": {"cell": {"a": 3.209}, "sites": [["Zr", "1a", 0, 0, 0], ["Co", "1b", 0.5, 0.5, 0.5]], "relaxed_in": "r²SCAN", "starting_structure": "a measured one from the Crystallography Open Database", "slab": {"atoms": 10, "thickness_A": 16.0, "surface_cell": {"a": 3.21, "b": 3.21, "gamma": 90.0}}}, "values": {"mean_surface_energy_J_per_m2": 2.39, "work_function_eV": [3.98, 4.28], "mean_tensile_surface_stress_averaged_over_directions_N_per_m": 1.5, "outer_atoms_move_out_from_slab_middle_A": [{"Zr": -0.07}, {"Co": -0.28}], "moment_within_spheres_of_topmost_atoms_μB": [{"Co": 1.58}, {"Co": 1.38}], "their_moment_within_spheres_in_the_crystal_μB": [{"Co": 1.5}, {"Co": 1.5}]}, "ground_state": {"method": "r²SCAN", "program": "dft", "energy_above_hull_meV_per_atom": 0, "magnetic_order": "ferromagnetic"}, "notes_on_the_results": {"notes": ["Another cut of this face gives 2.74 J/m²."]}, "run_times": {"this_property": ["The learned potential PET-OMat, first guess at the structure, which DFT may not use (2 atoms): 8 s on 4 vCPUs (AMD EPYC).", "The learned potential PET-OMat, screening and relaxations of candidate slabs, 3 runs (at most 96 atoms): from 17 s (1 face) to 35 s (7 faces) on 16 vCPUs, summing to 72 s.", "r²SCAN relaxation in a fixed cell (14 atoms, 96 k-points, spin-polarised, cell with vacuum, 5 steps): 4 s on one H100 GPU.", "r²SCAN relaxation in a fixed cell, 4 runs (spin-polarised, cell with vacuum): from 25 s (10 atoms, 144 k-points, 4 steps) to 89 s (28 atoms, 40 k-points, 5 steps) on 16 vCPUs (AMD EPYC), summing to 3.9 min.", "r²SCAN single point, 6 runs (spin-polarised): from 23 s (2 atoms, 6,069 k-points) to 3.6 min (14 atoms, 204 k-points, cell with vacuum) on 4 vCPUs, summing to 10 min.", "r²SCAN single point, 5 runs (spin-polarised, cell with vacuum): from 26 s (14 atoms, 144 k-points) to 1.9 min (28 atoms, 84 k-points) on 16 vCPUs (AMD EPYC), summing to 5.2 min.", "r²SCAN relaxation in a fixed cell, with its SCF unconverged (28 atoms, 40 k-points, spin-polarised, cell with vacuum): 11 min on 16 vCPUs (AMD EPYC).", "r²SCAN relaxation in a fixed cell (28 atoms, 40 k-points, spin-polarised, cell with vacuum, 5 steps): 33 min on 32 vCPUs (AMD EPYC).", "Together these used 24 vCPU-hours and 4 s of an H100.", "These runs were for 6 cuts of its faces together."]}}